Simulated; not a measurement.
{"formula": "Zn2SnO4", "space_group": "Imma", "property": "point defect", "of": {"defect": "Zn vacancy", "site": ["Zn", "4c", 0.25, 0.25, 0.25]}, "method": {"name": "r²SCAN supercell at one k-point, searched from several starting structures in PBEsol, corrected for its size, and set against HSE06's band edges", "program": "VASP 6.6.1, with our DFT code for the band edges and the permittivity, and pydefect 0.10.1 for the correction", "known_error": "This sort of defect wasn't checked systematically, but donors' levels deeper than 0.1 eV were 0.4 eV from measured ones on average, and anion vacancies' 0.6 eV, and localised holes were up to 0.8 eV too deep; formation energies were 0.5 eV off for Schottky and Frenkel pairs, nearly all in halides, and a like calculation of neutral oxygen vacancies was 0.8 eV off."}, "notes": ["At a charge of 0 or above, the vacancy's holes can bond the anions around it in many ways. So further starting structures brought those anions together, or moved one towards the empty site. The most promising new structures, if any, were also relaxed in r²SCAN, and count where it finds them clearly lower. A still lower one isn't ruled out.", "O₂ is taken as no richer than at 1000 K and 1 bar, and all else is at 0 K.", "The remaining notes are on the crystal's structure and ground state.", "The gap of an oxide of Zn, Cd, In or tetravalent Sn in r²SCAN is often half the real one."], "caution": "Some of these results are doubtful; see the notes after them.", "structure": {"cell": {"a": 5.996, "b": 6.236, "c": 8.672}, "sites": [["Zn", "4c", 0.25, 0.25, 0.25], ["Zn", "4e", 0, 0.25, 0.641], ["Sn", "4a", 0, 0, 0], ["O", "8h", 0, 0.0168, 0.2348], ["O", "8i", 0.2332, 0.25, 0.0008]], "relaxed_in": "r²SCAN", "starting_structure": "a calculated one from the Materials Project"}, "values": {"host_band_gap_eV": 2.82, "stable_charges": [0, -1, -2], "further_charges_may_be_stable": true, "transition_levels": [{"charges": "0/-1", "above_valence_band_eV": null, "below_conduction_band_eV": null}, {"charges": "-1/-2", "above_valence_band_eV": 1.21, "below_conduction_band_eV": 1.61, "kind": "hole localised at the defect"}], "formation_energy_with_fermi_level_at_valence_band_top_eV": {"+2": 4.26, "+1": 4.75, "0": 4.05, "-1": 4.91, "-2": 6.12}, "formation_energy_with_fermi_level_in_mid_gap_eV": 3.31, "growth_for_these_energies": {"favours_the_defect": "most", "chemical_potentials_from_elements_at_0_K_eV": {"Zn": -2.17}, "in_equilibrium_with": ["the phases into which the crystal would decompose, in its place", "O₂ gas at 1000 K and 1 bar", "solid ZnO from the Materials Project"]}, "opposite_growth": {"chemical_potentials_from_elements_at_0_K_eV": {"Zn": -0.47}, "in_equilibrium_with": ["the phases into which the crystal would decompose, in its place", "elemental Sn", "solid SnO₂ from the Materials Project", "solid ZnO from the Materials Project"], "adds_to_formation_energy_eV": 1.7}, "unpaired_electrons": {"0": 0, "-1": 1, "-2": 0}, "capture_of_a_carrier": {"charge_before": -1, "captures": "electron", "zero_phonon_line_eV": 1.61, "relaxation_energy_eV": 0.86, "mean_phonon_energy_meV": 50, "huang_rhys_factor": 17.2, "classical_barrier_to_nonradiative_capture_eV": 0.16, "emission_peak_if_radiative_eV": 0.75, "emission_width_at_300_K_eV": 0.56}}, "ground_state": {"method": "r²SCAN", "program": "our DFT code", "energy_above_hull_meV_per_atom": 19, "magnetic_order": "none"}, "notes_on_the_results": {"notes": ["Charges from +2 to −2 were calculated, in a supercell of 84 atoms whose images lie 10.5 Å apart. There, at one mean-value k-point, away from Γ, VASP relaxed 32 defect structures with PBEsol, and then, with r²SCAN, the best at each charge that the defect held. A relaxation stops, often at its first step in the second functional, once it is predicted to gain under 4 meV more in the first or 8 meV in the second, and that gain is counted. One that runs out of steps may have up to 50 meV left. The size correction (after Kumagai and Oba) uses a static permittivity of 10.7 to 11.2 by axis. Of two sites it is on the one that is lowest at a charge of −2, by 0.45 eV in PBEsol. Its other charges were started only there, and on another site its levels may differ.", "Aligned by the mean electrostatic potential, HSE06's valence-band top lies 0.95 eV below r²SCAN's, and its conduction-band bottom 0.29 eV above r²SCAN's, whose gap is 1.58 eV with the supercell's settings. These values leave out spin–orbit coupling, which hardly changes the ground state's gap. Unless it is said below, a deep level stays put while those edges move, so its depth changes by that edge's shift.", "The level (0/−1) isn't settled, since if the localised hole comes out too deep, it comes out too near the valence band. The crossing (0/−2) doesn't depend on that, and lies 1.04 eV above the valence-band top. At the level (−1/−2) the hole is localised on a single O (one with 1 Sn and 2 Zn neighbours). Its energy is taken from the orbital that it empties, in the distorted cell with that orbital filled, since r²SCAN would spread it out, and moves with the valence-band top from r²SCAN to HSE06. No positive state was found to be stable in the gap (though the crossing (+2/0) lies only 0.11 eV inside the valence band).", "At a charge of −2, its 6 nearest O (at first 2.09 to 2.16 Å away) move about 0.15 Å outwards. At a charge of 0, its 6 nearest O (at first 2.09 to 2.16 Å away) move by up to 0.1 Å outwards and 0.2 Å inwards, and two O have formed a bond of 1.51 Å. At a charge of −1 the defect has the localised hole. 75% of its orbital is on one O. The O's 2 bonds to Zn, of 1.91 to 2.00 Å, lengthen by between 0.08 and 0.11 Å, and its bond to Sn, of 2.00 Å, lengthens by 0.12 Å.", "At a charge of +2 it or the atoms near it can rearrange, but the best such structure that was found misses being stable by 0.22 eV where it comes nearest: one O atom nearby moves 1.7 Å, into the empty site, and then has 2 O at 1.50 Å.", "These energies put the crystal 19 meV per atom above its competing phases of other formulas, which is within the functional's error, so it is taken as level with them, which narrows the chemical potentials' range or fixes them.", "At a charge of −1 the defect can capture an electron from the conduction-band bottom, which frees 1.61 eV. The atoms then move, by 2.1 amu^½ Å in mass-weighted distance, and give 0.86 eV to phonons, so the emission peaks at 0.75 eV. Of that relaxation, 0.29 eV is the correction for the cell's size, mostly for the ions' polarisation beyond it. The motion and its forces are only those within the cell. By the forces that set off that motion, the phonons' mean energy is 50 meV, and so the Huang–Rhys factor is 17. That makes the band 0.49 eV wide at half its height in the cold, and 0.56 eV at 300 K. The two states' parabolas cross 0.16 eV up, which is the classical barrier to capture without light. Any error in HSE06's gap passes into these energies. Stiff modes rule the phonons' mean energy, so the Huang–Rhys factor is a lower bound. In our tests in GaN, this method's emission peaks were 0.15 to 0.9 eV too low.", "With the Fermi level at the valence-band top, Sn on Zn's site and a distant vacancy of Sn together cost 0.8 eV less, so there this vacancy may turn into such a pair. By this method a hole also traps itself in the perfect crystal, by perhaps 0.28 eV, so no more than the rest of its depth binds it to the defect.", "These numbers aren't settled, and are only for information. Counted from the valence-band top, the runs put the level (0/−1) at 0.87 eV.", "The charge −1 is stable by only 0.17 eV, which is within this method's error, so it may not be stable at all. Only the nearest neighbours are listed, so longer bonds may be left out. HSE06 often makes so wide a gap too narrow, by a few tenths of an eV or, in the widest, by over 2 eV, so levels may lie further from one edge or both than is given, and one just inside the true gap may be missed. The edges' error also passes into the formation energies of charged states, and of those with a shallow or localised carrier.", "The remaining notes are on the crystal's structure and ground state.", "Learned potentials relaxed some other structures of this formula and put them higher, and DFT didn't calculate them, so one may still be lower."]}, "run_times": {"this_property": ["Our DFT code, r²SCAN single point (14 atoms, 4×4×4 k-mesh): 7 s on 4 vCPUs (AMD EPYC).", "Our DFT code, HSE06 single point (14 atoms, 4×4×4 k-mesh): 36 s on 16 vCPUs (AMD EPYC).", "Our DFT code, r²SCAN single point with band energies (14 atoms, 5×5×5 k-mesh, bands at 4 k-points): 9 s on 4 vCPUs (AMD EPYC).", "Our DFT code, r²SCAN DFPT Γ-point phonons, permittivity and Born charges with their ground state (14 atoms, 5×5×5 k-mesh, further k-points of its own for the field's response): 59 s on 16 vCPUs (AMD EPYC).", "pydefect, finite-size charge corrections, 34 runs: 2 to 5 s each on 4 vCPUs (AMD EPYC), summing to 87 s.", "Its runs, timed or not, include those on the perfect crystal, and any on an element, but not those behind its hull of competing phases."]}}